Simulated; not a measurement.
{"formula": "Ba2SrO3", "space_group": "Immm", "property": "point defect", "of": {"defect": "N on O's site", "site": ["O", "2d", 0.5, 0, 0.5]}, "method": {"name": "HSE06 supercell at one k-point, with the atoms held where r²SCAN left them after a search in PBEsol, and corrected for its size, with a higher spin's energy counted from its closed shell's by a second code", "program": "VASP 6.6.1, with our DFT code for the band gap and the permittivities, our DFT code for the energy of a higher spin against its closed shell, and pydefect 0.10.1 for the correction", "known_error": "Only two deep acceptors' levels were checked, which were 0.06 and 0.13 eV deeper than measured. None of those checks against measurement had a state whose energy was counted from its closed shell's by a second code, as one is here."}, "notes": ["The remaining notes are on the crystal's structure and ground state.", "The gap in r²SCAN is typically 20 to 30% too narrow, by our tests."], "caution": "Some of these results are doubtful; see the notes after them.", "values": {"host_band_gap_eV": 3.54, "stable_charges": null, "transition_levels": [{"charges": "+3/0", "above_valence_band_eV": null, "below_conduction_band_eV": null}, {"charges": "0/-1", "above_valence_band_eV": 2.18, "below_conduction_band_eV": 1.36}]}, "structure": {"cell": {"a": 3.813, "b": 5.417, "c": 11.556}, "sites": [["Ba", "4i", 0, 0, 0.3346], ["Sr", "2a", 0, 0, 0], ["O", "2d", 0.5, 0, 0.5], ["O", "4j", 0.5, 0, 0.154]], "relaxed_in": "r²SCAN", "starting_structure": "a calculated one from the Alexandria database"}, "ground_state": {"method": "r²SCAN", "program": "our DFT code", "energy_above_hull_meV_per_atom": 21, "magnetic_order": "none"}, "notes_on_the_results": {"notes": ["Charges from +3 to −1 were calculated, in a supercell of 54 atoms whose images lie 11.4 Å apart. There, at one mean-value k-point, away from Γ, VASP relaxed 21 defect structures with PBEsol, and then, with r²SCAN, the best at each charge that the defect held. A relaxation stops, often at its first step in the second functional, once it is predicted to gain under 4 meV more in the first or 8 meV in the second, and that gain is counted. One that runs out of steps may have up to 50 meV left. The size correction (after Kumagai and Oba) uses a static permittivity of 35 to 44 by axis. Of two sites it is on the one that is lowest at a charge of −1, by 0.09 eV in PBEsol. Its other charges were started only there, and on another site its levels may differ.", "VASP then ran HSE06 on five of the defect's structures and on the perfect cell, with the atoms held. Those are the states that were stable in r²SCAN or might become so, and the hybrid hasn't tested any other charge. The valence-band top is the perfect cell's highest level, moved by r²SCAN's step from its k-point to the true top, and the gap of 3.5 eV is HSE06's by our DFT code.", "The study in r²SCAN has these doubts. The closed shell at a charge of +1 came out unstable beside a stable open one, from whose structure it wasn't started. So a lower form or spin of it may have been missed, and its energy and levels aren't settled. The hybrid ran only on its structures, so a level beside a charge of +1 isn't settled here either.", "The level (0/−1) lies 2.18 eV above the valence-band top and 1.36 eV below the conduction-band bottom.", "At a charge of −1, it has 2 Sr at 2.67 Å and 4 Ba at 2.68 Å, where O had 4 Ba at 2.70 Å and 2 Sr at 2.71 Å. At a charge of 0, with one unpaired electron and 84% of the atoms' spin on one N, it has 4 Ba at 2.68 to 2.82 Å and 2 Sr at 2.77 Å, where O had 4 Ba at 2.70 Å and 2 Sr at 2.71 Å. At a charge of +3, with two unpaired electrons and 84% of the atoms' spin on one N and one O, it has 1 O at 1.27 Å, 1 Sr at 2.45 Å and 4 Ba at 2.85 to 2.89 Å, where O had 4 Ba at 2.70 Å and 2 Sr at 2.71 Å (of which 1 Sr is now 3.62 Å away), and lies 0.6 Å off the site, and one O atom has moved 3.2 Å towards the defect's site.", "Where a closed shell's last filled and first empty orbitals lay close in energy and were at least partly localised, our DFT code relaxed it in r²SCAN both without spin and as a triplet. For the charge of +3, where they lay 0.12 eV apart, the triplet was then relaxed in VASP too, and there it lies 0.79 eV lower than the closed shell, and so takes its place. Our DFT code then ran HSE06 on both spins, each held at its own structure in r²SCAN. The higher spin's energy is VASP's for the closed shell plus our DFT code's difference, and its atoms' spins are our DFT code's, by Hirshfeld's partition. In HSE06 the triplet at +3 is 1.07 eV lower than the closed shell, and takes its place. No state with opposed spins and no net moment was sought.", "At a charge of +3, HSE06 leaves a force of 1.6 eV/Å, net of any in the perfect cell, on an atom, so that state might gain up to some tenths of an eV by relaxing.", "No charge more positive than +3 was calculated, though it may reach one, so a level may be missing. Each charge's spin was chosen at a k-point that splits degenerate levels, and in PBEsol unless another came close there or a triplet was run as above, so a higher one may be the true one. Only the nearest neighbours are listed, so longer bonds may be left out.", "HSE06 often makes so wide a gap too narrow, by a few tenths of an eV or, in the widest, by over 2 eV, so levels may lie further from one edge or both than is given, and one just inside the true gap may be missed.", "Another form of this crystal is 2 meV per atom lower, so this one may be unstable to a distortion that this supercell can't hold.", "With two or more holes, this defect may have a lower structure than the search found, since the atoms around it can then bond or move in more ways than were tried. So the values that this is likeliest to change aren't given, and the others are for the structures that were found."]}, "run_times": {"this_property": ["Our DFT code, r²SCAN single point (6 atoms, 72 k-points): 7 s on 4 vCPUs (AMD EPYC).", "Our DFT code, HSE06 single point (6 atoms, 72 k-points): 13 s on 16 vCPUs (AMD EPYC).", "Our DFT code, r²SCAN single point with band energies (6 atoms, 144 k-points, bands at 4 k-points): 7 s on 4 vCPUs (AMD EPYC).", "Our DFT code, r²SCAN DFPT Γ-point phonons, permittivity and Born charges with their ground state (6 atoms, 128 k-points, further k-points of its own for the field's response): 13 s on 16 vCPUs (AMD EPYC).", "pydefect, finite-size charge corrections, 29 runs: 2 to 4 s each on 4 vCPUs, summing to 70 s.", "Our DFT code, r²SCAN relaxation of a supercell's atoms, to compare its spins, 2 runs (54 atoms, 1 k-point): 3.9 min (4 steps) and 4.0 min (spin-polarised, 6 steps) on 4 vCPUs (Intel Xeon).", "Our DFT code, HSE06 single point of a supercell, to compare its spins, 2 runs (54 atoms, 1 k-point): 2.6 min and 4.2 min (spin-polarised) on 4 vCPUs (Intel Xeon).", "Its runs, timed or not, include those on the perfect crystal, and the semilocal search for the defect's structures."]}}